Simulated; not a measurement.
{"formula": "Zr2Mn2Si2C", "space_group": "C2/m", "property": "magnetic ground state among collinear orders", "method": {"name": "r²SCAN", "program": "dft", "known_error": "On metals of V to Ni other than oxides and halides in our tests, it told rightly whether a magnet has a net moment or is an antiferromagnet in 82 of 96, made strong magnets' net moments 14% too large on average, and gave moments to 13 of 22 that have no magnetic order. Its competing phases and elements may have used any of our builds. Put on one zero, their energies agreed within 0.13 meV per atom in nine of ten, but about one magnetic run in fifty ended in another state."}, "notes": ["The moments are spins alone, and a site's is that within a sphere whose radius is about 0.4 of its atom's shortest bond.", "Plain r²SCAN's moments in the antiferromagnetic metals that we tested were about right where the measured ones are large, but 1 to 2 μB too high where those are about 2 μB or less. Plain r²SCAN also gives moments, small or large, to many metals that have no magnetic order."], "caution": "Some of these results are doubtful; see the notes after them.", "values": {"magnetic_order": "antiferromagnetic", "kind_of_order_is_decided_in_this_method": true, "net_moment_μB_per_formula_unit": 0.0, "site_moments_μB": {"Mn": [1.64, -1.64], "Si": [0.04, -0.04]}, "list_of_orders": [{"order": "spins opposed in none of the Mn–Mn pairs at 2.57 Å, none at 3.61 Å, all at 3.63 Å and 1/3 at 5.26 Å", "energy_meV_per_magnetic_atom": -35}, {"order": "the ground state's order (spins opposed in none of the Mn–Mn pairs at 2.57 Å, none at 3.61 Å, all at 3.63 Å and 2/3 at 5.26 Å)", "energy_meV_per_magnetic_atom": -33}, {"order": "spins opposed in none of the Mn–Mn pairs at 2.57 Å, none at 3.61 Å, none at 3.63 Å and all at 5.26 Å", "energy_meV_per_magnetic_atom": -7.1}, {"order": "parallel spins", "energy_meV_per_magnetic_atom": 0}, {"order": "spins opposed in all of the Mn–Mn pairs at 2.57 Å, none at 3.61 Å, all at 3.63 Å and all at 5.26 Å", "energy_meV_per_magnetic_atom": 40}]}, "structure": {"cell": {"a": 10.228, "b": 3.633, "c": 6.529, "beta": 125.47}, "sites": [["Zr", "4i", 0.435, 0, 0.7099], ["Mn", "4i", 0.2068, 0, 0.0924], ["Si", "4i", 0.1417, 0, 0.672], ["C", "2a", 0, 0, 0]], "relaxed_in": "r²SCAN", "starting_structure": "a calculated one from the Alexandria database"}, "ground_state": {"method": "r²SCAN", "program": "dft", "energy_above_hull_meV_per_atom": 65}, "notes_on_the_results": {"notes": ["By their coarse meshes of k-points, the list's energies can be several meV off.", "Spins are parallel out to 3.63 Å, and opposed in all of the Mn–Mn pairs at 3.66 Å and in all at 5.16 Å.", "This is the lowest state found from 18 collinear starts. The list's distances and energies, per Mn, are from rougher runs with fewer k-points, on the structure relaxed from parallel spins. With the two compared states relaxed and with the full k-points, this state lies 43 meV per Mn below parallel spins. The order that is lowest in the list ends 2.3 meV per Mn above this one. The list leaves out further states, from +21 up."]}}